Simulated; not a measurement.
{"formula": "PbBr2", "space_group": "Pnma", "property": "lattice thermal conductivity", "of": {"temperature_K": 600}, "method": {"name": "the phonons' Boltzmann equation with three-phonon, four-phonon and isotope scattering, and wave-like tunnelling between branches, on forces from r²SCAN+rVV10", "program": "The DFT code, phono3py 4.13 and FourPhonon 1.3, with our own scripts for the force constants", "known_error": "In our tests near 300 K, some in PBEsol, crystals that were too anharmonic for this method or had imaginary modes came out at 0.3 to 4 times the measured value."}, "notes": ["An element's sites are numbered in the order in which the structure lists them.", "Wavevectors q are in the reciprocal axes of the conventional cell.", "The vibrations are calculated without spin–orbit coupling, which can shift them with such heavy atoms.", "The remaining notes are on the crystal's structure and ground state.", "Without spin–orbit coupling, the gap in r²SCAN+rVV10 of a halide of Tl or Pb is typically about 10% too narrow.", "With spin–orbit coupling a gap in r²SCAN+rVV10 is usually too narrow, so it needn't be nearer the real one than the gap without."], "caution": "Some of these results are doubtful; see the notes after them.", "structure": {"cell": {"a": 8.004, "b": 4.725, "c": 9.58}, "sites": [["Pb", "4c", 0.2344, 0.25, 0.0895], ["Br", "4c", 0.0172, 0.25, 0.8384], ["Br", "4c", 0.1419, 0.25, 0.4206]], "relaxed_in": "r²SCAN+rVV10", "starting_structure": "a measured one from the Crystallography Open Database"}, "values": {"conductivity_W_per_m_K": null}, "ground_state": {"method": "r²SCAN+rVV10", "program": "dft", "energy_above_hull_meV_per_atom": 0, "magnetic_order": "none"}, "notes_on_the_results": {"notes": ["The conductivity isn't settled, since in displacements as large as thermal motion's at 600 K the cubic forces are 33.6% of the harmonic ones, and we trust force constants of the lattice at rest only up to 30%. The fitted force constants give no imaginary phonon.", "Its phonons' widths are on average 28.6% of their frequencies, counting none as over 100%, where we trust this perturbation theory only up to 8%. The solution itself came to 0.31 W/(m K), as a mean over directions. That and the figures below may be far off, and count as no values. In our tests, crystals that were too anharmonic mostly came out at 0.4 to 0.9 times their measured conductivities, but CuI at 4 times. The force constants were fitted to the forces in 118 randomly displaced supercells, with Born charges found by perturbation theory with r²SCAN.", "By direction, the solution came to 0.31 W/(m K) along a, 0.37 along b and 0.24 along c.", "The heat capacity is 1.37 MJ/(m³ K). In displacements as large as classical thermal motion's, the cubic forces are 34% of the harmonic ones. The strongest bonds set that figure, which says little of a loosely held atom. Over all the modes, most of which carry little heat, the phonons' widths are on average 28.6% of their frequencies. Four-phonon collisions make 28% of the scattering of those that carry the heat.", "Half of the heat is carried by phonons below 20 cm⁻¹, and nine tenths below 90, in a spectrum that reaches 151. Half is carried by free paths of over 2.4 nm, in modes that hold 1.0% of the heat capacity. Half is carried by phonons that are faster than 1.1 km/s, and half by those that live longer than 2.0 ps. These medians follow whichever modes still carry the heat, so more scattering can raise them.", "By frequency, in steps of 20 cm⁻¹ from zero, the shares of the heat are 50, 23, 9, 6, 5 and 4%, with 3% above 120. By branch, counted from the lowest at each wavevector, the first 6 carry 26, 22, 12, 5, 3 and 3%, and the other 30 together 30%.", "These are the 8 modes with the largest shares of the heat on this mesh of 637 wavevectors, each with its number of equivalent wavevectors, its frequency, speed and lifetime, and their joint share: branch 1 at q = (0, 1/13, 0), ×2, 8 cm⁻¹, 1.4 km/s, 27 ps, 3.3%; branch 2 at q = (0, 0, 1/7), ×2, 7 cm⁻¹, 1.3 km/s, 27 ps, 2.7%; branch 3 at q = (0, 1/13, 0), ×2, 13 cm⁻¹, 2.4 km/s, 7.3 ps, 2.6%; branch 2 at q = (1/7, 1/13, 1/7), ×8, 13 cm⁻¹, 1.5 km/s, 5.2 ps, 2.2%; branch 3 at q = (0, 0, 1/7), ×2, 11 cm⁻¹, 2.2 km/s, 7.4 ps, 2.0%; branch 3 at q = (1/7, 0, 0), ×2, 14 cm⁻¹, 2.3 km/s, 5.2 ps, 1.9%; branch 2 at q = (1/7, 1/13, 0), ×4, 9 cm⁻¹, 1.3 km/s, 10 ps, 1.9%; branch 1 at q = (1/7, 1/13, 1/7), ×8, 9 cm⁻¹, 1.1 km/s, 7.2 ps, 1.8%. The modes nearest Γ also stand for the longer waves that the mesh misses, so their shares, and those of the lowest frequencies, depend on the mesh. The four-phonon rates are sampled at random, so the lifetime and share of a mode that is scattered mostly that way can be far off.", "It would be 14% higher without four-phonon scattering, the same with one isotope of each element, and the same by relaxation times, which treat every collision as resisting the flow. Tunnelling between modes gives 66% of it, or 0.20 W/(m K), which is left out of the shares of the heat above. Our own correction for the longest sound waves, which phono3py's mesh samples poorly, gives 4% of the conductivity. In grains of 100 nm, whose walls scatter every phonon, it is 0.30 W/(m K), or 97% as much. That includes 0.20 W/(m K) of tunnelling, which was calculated again with the walls' scattering added to the modes' widths. Of the heat in those grains, tunnelling aside, half is carried below 22 cm⁻¹ and nine tenths below 93, and the lowest three branches carry 57%. With tunnelling, the conductivity within such a grain is 0.30 W/(m K) along a, 0.36 along b and 0.24 along c. Tunnelling isn't calculated again for the mean values without four-phonon scattering and with one isotope of each element, but is held at 0.20 W/(m K).", "By the fitted force constants, the lowest optical mode at Γ is 20 cm⁻¹, moving the atoms mostly along a, with 57% of its kinetic energy on Pb and 43% on Br (24% on Br1 and 19% on Br2); and the lowest mode of the waves that double the cell, at q = (0, 0, 1/2), is 13 cm⁻¹, moving the atoms mostly along a, with 56% of its kinetic energy on Pb and 44% on Br (22% on Br1 and 21% on Br2). Under 40 cm⁻¹ the fit can be off by tens of cm⁻¹, and can hide a weak instability. A mode can be low because its atoms are heavy, so these shares needn't show which atom is held most loosely.", "At 600 K its phonons are strongly damped. Heat then also shifts their frequencies, which is left out, and can change the value by a third or more.", "A separate calculation of its harmonic spectrum, by frozen waves, found no imaginary mode at its own wavevectors."]}, "run_times": {"this_property": ["Drawing of randomly displaced supercells: 2 s on 4 vCPUs (AMD EPYC).", "r²SCAN+rVV10 single point, 84 runs: from 6 s (48 atoms, 3 k-points) to 14 s (60 atoms, 6 k-points) on 16 vCPUs (AMD EPYC), summing to 13 min.", "r²SCAN+rVV10 single point, 38 runs: from 13 s (36 atoms, 3 k-points) to 21 s (60 atoms, 1 k-point) on 4 vCPUs (AMD EPYC), summing to 11 min.", "r²SCAN DFPT permittivity and Born charges with their ground state (12 atoms, 45 k-points, further k-points of its own for the field's response): 15 s on 16 vCPUs (AMD EPYC).", "phono3py and FourPhonon, phonon Boltzmann transport with three-phonon scattering and randomly sampled four-phonon processes, after a fit of force constants to given forces (12 atoms, 637 three-phonon q-points): 2.2 min on 16 vCPUs (Intel Xeon).", "Together these used 4.9 vCPU-hours."]}}